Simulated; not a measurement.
{"material": "amorphous SiO₂/largely crystalline HfO₂ with an oxide layer of Sr, at 10.9×10¹⁴ cations/cm²", "family": "thinner and thicker dipole layers between amorphous silica and largely crystalline hafnia", "design": {"dopant": "Sr", "codopant": null, "share": 50, "cations": 12}, "added_cations_1e14_per_cm2": {"Sr": 10.88}, "method": "Learned potentials made this structure. NEP89 quenched the two films, and PET-MAD relaxed them, and then, with every mass set to 25 u, melted the middle of the stack at 5000 K, held it at 3200 K for 4.5 ps, cooled it to 1400 K in 9 ps and then to 100 K, and relaxed it. r²SCAN at 500 eV (PAW, Γ point, dipole correction) then relaxed it for up to 12 steps, towards 0.12 eV/Å. Atoms tagged 0 stayed where the potentials put them, and those tagged 2 moved as one body. The undoped stacks' and crystalline oxides' values were calculated beforehand in the DFT code, with the same PAW files. A threshold shift is the vacuum step of a blank, which is the same stack with a layer of HfO₂, less this stack's. The blank's layer has as many cations as this one. What HSE06 adds to the blank is taken from a blank with eight. No cell was tested for whether bonds still join the silica to the hafnia.", "check_against_measurements": "At this dose the method failed its check. With La, Al and Y, mean shifts from the blank were 0.37 V off, where predicting no shift gives 0.29, though the three came out in the measured order. From the stack with no layer, which wasn't the check's zero, they were 0.20 V off. The measured values were interpolated or scaled from other doses, and the other elements and quantities are unchecked at this one. Measured with Sr alone, in other stacks: the most negative of five caps of unknown dose (Kirsch et al., Applied Physics Letters, 2008), whose shifts were 0.25 to 0.6 V in size (Sivasubramani et al., VLSI Symposium 2007).", "limits": "There is no silicon channel, gate metal or fixed charge, and the layer was put at the interface by hand. The potentials have no explicit long-range electrostatics. PET-MAD's energies favour large dipoles more than r²SCAN's do, so it probably exaggerates differences between layers. The slab's free faces can set its gap. The melt's height is fixed by an assumed volume for each oxide, which the added thickness mostly repeats.", "note": "This is one small glass. Its step scatters from glass to glass by 0.6 to 1.2 V, depending on the layer, so only the mean of many is a prediction. A state's shares are as the DFT code divides it among the atoms, and another division would give other shares.", "zero_of_the_shifts": "The blank only adds HfO₂ to HfO₂, which should shift nothing, yet its vacuum step lies 0.41 ± 0.05 V from that of the stack with no layer, for an unknown cause. So the zero of these shifts is unsure by about that much, and those from the blank were mostly more negative than the measured ones.", "threshold_shift_of_all_cells_V": {"mean": -1.608, "standard_error": 0.092, "cells": 128, "mean_from_the_stack_with_no_layer": -1.198}, "r2SCAN": {"vacuum_step_hafnia_less_silica_eV": 1.653, "slab_gap_eV": 2.265, "highest_filled_state_shares": {"O": 0.95, "Si": 0.0, "Hf": 0.05, "Sr": 0.0}, "lowest_empty_state_shares": {"O": 0.59, "Si": 0.4, "Hf": 0.0, "Sr": 0.01}, "threshold_shift_V": -2.999, "largest_force_left_eV_per_angstrom": 0.101, "dopants": {"Sr": {"effective_coordination_number": 5.45, "oxygen_bond_angstrom": 2.521, "share_of_its_oxygens_on_Si": 0.52, "share_of_its_oxygens_on_Hf": 0.58}}, "Si_O_Si_bridges": 39, "oxygens_on_one_Si": 18, "O_O_bonds": 0}, "HSE06_on_that_structure": {"vacuum_step_hafnia_less_silica_eV": 1.624, "slab_gap_eV": 3.198}, "structure_from_the_learned_potentials": {"cell_angstrom": [10.5, 10.5, 30.0], "elements": "O Si Si Si O O O Si O O O O O O O Si O O Si Si O O Si O O Si O O Si O Si O Si O Si O O O Si O O O O O Si Si O O O Si O O O O Si O O Si O O O O O Si O Si O Si Si Si O O O O Hf O O O Hf Hf O Hf O Hf Hf O O Hf O O O O Hf O O O O Hf Hf O O O Hf O O Hf O O O O Hf O Hf Hf O O Hf Hf Hf O O O O O O O O O Hf O O Hf Hf Hf Hf O O O O Hf O O O O O Sr Sr Sr Sr O O O O O Sr O O Sr Sr Sr Sr Sr O Sr O Sr O O", "tags": "000101011001010100111011011100010111100000010000100101010111101011000101121212111112222212121112122222221121222112121211212212111121221211222111111111111111111111111111", "positions_angstrom": [[7.743, 0.365, 5.441], [9.655, 6.299, 8.06], [7.18, 1.645, 6.316], [8.114, 3.946, 14.278], [1.966, 5.513, 5.643], [3.08, 3.731, 9.761], [10.245, 7.582, 7.274], [2.501, 9.478, 10.214], [1.646, 0.216, 10.788], [6.762, 8.245, 5.246], [7.498, 1.3, 7.894], [9.664, 10.304, 9.638], [8.402, 5.485, 7.409], [4.375, 8.083, 13.91], [0.429, 5.288, 7.981], [10.108, 1.852, 12.868], [3.124, 0.401, 6.667], [3.268, 7.054, 7.405], [0.939, 7.398, 12.205], [4.347, 3.222, 10.879], [8.164, 3.572, 15.892], [9.973, 4.476, 5.689], [5.331, 6.019, 10.971], [4.068, 6.247, 11.989], [5.882, 6.712, 7.234], [7.077, 3.808, 17.084], [6.711, 6.707, 11.317], [6.738, 10.207, 10.068], [1.796, 0.036, 7.537], [5.55, 1.588, 6.116], [4.544, 6.226, 7.992], [1.916, 8.118, 10.967], [3.195, 3.532, 8.084], [10.068, 8.107, 12.42], [9.905, 10.058, 14.905], [0.885, 2.389, 13.664], [0.728, 5.83, 11.774], [1.057, 1.199, 8.432], [6.973, 10.341, 8.443], [4.412, 6.795, 5.107], [4.245, 4.676, 7.609], [9.366, 8.758, 5.255], [4.045, 2.17, 8.192], [5.492, 4.395, 10.668], [7.913, 9.271, 5.835], [8.308, 4.665, 6.012], [7.144, 5.593, 5.208], [2.264, 9.379, 8.583], [4.962, 1.738, 10.6], [2.872, 6.86, 5.827], [5.365, 10.351, 8.085], [4.57, 6.531, 9.56], [7.734, 9.245, 7.484], [4.066, 9.71, 10.55], [6.051, 6.814, 5.622], [3.864, 3.322, 12.396], [7.751, 3.126, 5.986], [5.345, 0.174, 10.981], [9.604, 0.404, 13.474], [1.984, 7.233, 13.469], [7.007, 2.578, 18.118], [1.903, 3.441, 7.072], [5.64, 4.01, 16.285], [0.908, 4.65, 6.549], [9.417, 6.606, 9.587], [3.592, 6.802, 13.484], [0.64, 10.018, 6.566], [0.274, 8.526, 6.075], [4.538, 0.976, 7.234], [0.316, 0.817, 9.98], [1.712, 7.989, 5.437], [8.877, 2.943, 13.179], [2.873, 0.432, 17.501], [2.24, 5.871, 23.072], [0.042, 2.412, 20.41], [10.214, 2.375, 22.865], [7.093, 5.175, 17.972], [2.241, 9.371, 23.075], [6.693, 2.302, 20.185], [6.812, 6.035, 20.098], [8.616, 2.163, 20.414], [0.087, 5.765, 20.596], [6.982, 10.195, 18.245], [3.707, 9.37, 24.472], [6.371, 0.627, 23.37], [7.487, 2.378, 23.073], [4.959, 5.876, 22.888], [6.371, 7.625, 23.371], [10.443, 0.757, 19.046], [5.002, 0.624, 24.845], [0.842, 7.632, 21.231], [7.817, 4.127, 24.889], [2.965, 0.619, 19.395], [6.392, 4.101, 21.052], [1.125, 4.1, 21.314], [7.484, 9.376, 23.075], [1.976, 2.554, 19.221], [3.707, 2.369, 24.472], [8.964, 2.375, 24.453], [10.256, 7.625, 24.82], [7.816, 0.628, 24.888], [10.212, 5.874, 22.865], [3.706, 5.87, 24.47], [4.959, 9.375, 22.889], [9.907, 8.646, 17.895], [5.462, 8.815, 17.435], [2.559, 7.619, 24.888], [1.137, 0.704, 21.248], [2.559, 4.12, 24.888], [5.002, 7.621, 24.845], [1.127, 0.62, 23.353], [6.138, 7.262, 16.294], [6.685, 9.343, 20.226], [1.127, 4.12, 23.35], [6.687, 7.678, 18.81], [2.558, 0.62, 24.893], [4.892, 5.798, 17.47], [8.964, 5.874, 24.453], [1.519, 4.327, 18.167], [4.835, 5.656, 19.47], [10.257, 4.122, 24.821], [4.69, 9.584, 19.408], [10.254, 0.625, 24.821], [5.002, 4.124, 24.846], [8.759, 6.228, 20.157], [4.96, 2.377, 22.889], [6.448, 0.594, 21.21], [4.624, 1.913, 19.621], [0.181, 9.495, 20.614], [9.538, 0.59, 16.189], [2.242, 2.369, 23.074], [4.639, 3.727, 14.246], [1.126, 7.621, 23.35], [8.963, 9.374, 24.453], [9.019, 10.345, 18.021], [7.486, 5.875, 23.073], [5.251, 10.005, 15.88], [10.242, 4.092, 19.266], [7.817, 7.625, 24.887], [6.371, 4.126, 23.371], [10.212, 9.375, 22.865], [1.919, 9.351, 19.548], [1.48, 6.11, 19.133], [3.613, 5.461, 14.434], [3.859, 7.552, 17.631], [0.953, 4.783, 14.172], [1.269, 1.748, 16.067], [1.963, 5.991, 9.831], [1.708, 8.64, 17.187], [6.576, 3.924, 13.744], [0.733, 4.114, 16.434], [8.893, 5.339, 14.092], [5.647, 10.441, 12.512], [3.35, 4.608, 17.419], [3.73, 3.783, 20.917], [8.722, 9.514, 20.177], [3.776, 2.188, 15.014], [8.527, 6.94, 16.826], [8.568, 8.619, 10.734], [8.749, 5.266, 11.587], [6.627, 8.792, 14.191], [4.968, 1.624, 17.055], [10.296, 1.888, 11.182], [3.418, 7.593, 20.29], [6.27, 7.609, 21.26], [3.519, 10.39, 14.016], [1.029, 9.875, 15.078], [8.895, 8.818, 15.104]]}, "structure_after_r2SCAN": {"cell_angstrom": [10.5, 10.5, 30.0], "elements": "O Si Si Si O O O Si O O O O O O O Si O O Si Si O O Si O O Si O O Si O Si O Si O Si O O O Si O O O O O Si Si O O O Si O O O O Si O O Si O O O O O Si O Si O Si Si Si O O O O Hf O O O Hf Hf O Hf O Hf Hf O O Hf O O O O Hf O O O O Hf Hf O O O Hf O O Hf O O O O Hf O Hf Hf O O Hf Hf Hf O O O O O O O O O Hf O O Hf Hf Hf Hf O O O O Hf O O O O O Sr Sr Sr Sr O O O O O Sr O O Sr Sr Sr Sr Sr O Sr O Sr O O", "tags": "000101011001010100111011011100010111100000010000100101010111101011000101121212111112222212121112122222221121222112121211212212111121221211222111111111111111111111111111", "positions_angstrom": [[7.743, 0.365, 5.441], [9.655, 6.299, 8.06], [7.18, 1.645, 6.316], [8.226, 3.966, 14.078], [1.966, 5.513, 5.643], [3.087, 3.737, 9.742], [10.245, 7.582, 7.274], [2.509, 9.48, 10.217], [1.589, 0.175, 10.764], [6.762, 8.245, 5.246], [7.498, 1.3, 7.894], [9.639, 10.28, 9.554], [8.402, 5.485, 7.409], [4.325, 8.137, 13.722], [0.429, 5.288, 7.981], [10.176, 1.788, 12.706], [3.124, 0.401, 6.667], [3.268, 7.054, 7.405], [0.957, 7.385, 12.158], [4.376, 3.255, 10.85], [8.347, 3.644, 15.68], [9.973, 4.476, 5.689], [5.334, 6.032, 10.942], [4.037, 6.217, 11.907], [5.882, 6.712, 7.234], [7.258, 3.857, 16.868], [6.7, 6.733, 11.318], [6.746, 10.224, 10.054], [1.796, 0.036, 7.537], [5.55, 1.588, 6.116], [4.544, 6.226, 7.992], [1.985, 8.099, 10.946], [3.195, 3.532, 8.084], [10.156, 8.192, 12.376], [9.954, 10.025, 14.652], [1.003, 2.217, 13.474], [0.684, 5.857, 11.63], [1.057, 1.199, 8.432], [6.973, 10.341, 8.443], [4.412, 6.795, 5.107], [4.245, 4.676, 7.609], [9.366, 8.758, 5.255], [4.045, 2.17, 8.192], [5.52, 4.423, 10.575], [7.913, 9.271, 5.835], [8.308, 4.665, 6.012], [7.144, 5.593, 5.208], [2.264, 9.379, 8.583], [5.008, 1.781, 10.565], [2.872, 6.86, 5.827], [5.365, 10.351, 8.085], [4.596, 6.581, 9.536], [7.734, 9.245, 7.484], [4.063, 9.78, 10.528], [6.051, 6.814, 5.622], [3.866, 3.411, 12.337], [7.751, 3.126, 5.986], [5.362, 0.216, 10.962], [9.614, 0.331, 13.189], [1.971, 7.087, 13.417], [7.235, 2.598, 17.851], [1.903, 3.441, 7.072], [5.823, 4.008, 16.063], [0.908, 4.65, 6.549], [9.357, 6.645, 9.557], [3.602, 6.794, 13.415], [0.64, 10.018, 6.566], [0.274, 8.526, 6.075], [4.538, 0.976, 7.234], [0.293, 0.786, 9.919], [1.712, 7.989, 5.437], [9.026, 2.942, 13.035], [3.071, 0.445, 17.146], [2.45, 6.0, 22.675], [0.232, 2.512, 20.056], [10.424, 2.505, 22.468], [7.235, 5.215, 17.744], [2.451, 9.5, 22.678], [6.896, 2.408, 19.898], [6.988, 6.126, 19.812], [8.816, 2.214, 20.063], [0.259, 5.894, 20.209], [7.105, 10.276, 17.902], [3.917, 9.499, 24.075], [6.581, 0.756, 22.973], [7.697, 2.507, 22.676], [5.169, 6.005, 22.491], [6.581, 7.754, 22.974], [10.632, 0.886, 18.622], [5.212, 0.753, 24.448], [1.035, 7.741, 20.838], [8.027, 4.256, 24.492], [3.124, 0.708, 19.038], [6.612, 4.22, 20.716], [1.355, 4.244, 20.896], [7.694, 9.506, 22.678], [2.124, 2.62, 18.822], [3.917, 2.499, 24.075], [9.174, 2.504, 24.056], [10.466, 7.754, 24.423], [8.026, 0.757, 24.491], [10.422, 6.003, 22.468], [3.916, 5.999, 24.073], [5.169, 9.505, 22.492], [10.062, 8.752, 17.641], [5.612, 8.811, 17.159], [2.769, 7.749, 24.491], [1.347, 0.81, 20.842], [2.769, 4.249, 24.491], [5.212, 7.751, 24.448], [1.337, 0.749, 22.956], [6.24, 7.217, 15.995], [6.848, 9.458, 19.887], [1.337, 4.249, 22.953], [6.896, 7.756, 18.464], [2.768, 0.749, 24.496], [5.025, 5.832, 17.212], [9.174, 6.003, 24.056], [1.658, 4.421, 17.822], [4.995, 5.76, 19.208], [10.467, 4.251, 24.424], [4.862, 9.652, 19.072], [10.464, 0.754, 24.424], [5.212, 4.253, 24.449], [8.936, 6.359, 19.775], [5.17, 2.506, 22.492], [6.632, 0.7, 20.852], [4.804, 1.986, 19.276], [0.356, 9.594, 20.238], [9.569, 0.629, 15.856], [2.452, 2.498, 22.677], [4.777, 3.766, 14.181], [1.336, 7.75, 22.953], [9.173, 9.504, 24.056], [9.141, 10.437, 17.729], [7.696, 6.005, 22.676], [5.425, 9.975, 15.592], [10.386, 4.187, 18.919], [8.027, 7.754, 24.49], [6.581, 4.255, 22.974], [10.422, 9.504, 22.468], [2.104, 9.44, 19.198], [1.545, 6.269, 18.652], [3.754, 5.5, 14.391], [4.006, 7.573, 17.371], [1.065, 4.613, 13.854], [1.304, 1.7, 15.984], [2.024, 5.988, 9.81], [1.841, 8.571, 16.937], [6.695, 3.887, 13.519], [0.876, 4.139, 16.106], [8.964, 5.364, 13.805], [5.696, 10.47, 12.47], [3.524, 4.606, 17.162], [3.914, 3.86, 20.55], [8.881, 9.676, 19.831], [3.935, 2.213, 14.863], [8.676, 6.996, 16.659], [8.573, 8.661, 10.809], [8.691, 5.168, 11.414], [6.663, 8.653, 13.974], [5.263, 1.558, 16.804], [10.295, 1.925, 11.016], [3.619, 7.712, 20.031], [6.446, 7.734, 20.89], [3.569, 10.44, 13.984], [1.073, 9.849, 14.831], [8.934, 8.799, 14.887]]}, "run_times": ["melt and quench of 2 cells with the learned potential PET-MAD, 64 runs (168 atoms): 3,206 to 5,577 s each on 4 vCPUs (AMD EPYC, Intel Xeon).", "r²SCAN relaxation, 128 runs (168 atoms): 98 to 1,326 s each on 16 vCPUs (AMD EPYC, Intel Xeon).", "HSE06 single point, 4 runs (168 atoms): 426 to 1,154 s each on 16 vCPUs (AMD EPYC, Intel Xeon)."]}